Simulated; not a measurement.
{"material": "Pmmn Cu₃Al(001) on P2₁/c MoO₂(010)", "family": "joints between two conductors", "design": {"substrate": "MoO2", "film": "Cu3Al", "fit": 1}, "method": "One abrupt interface between two stoichiometric slabs in vacuum, at 0 K, with the film strained to the substrate. Indices are on the axes of each space group's standard setting. Each crystal was relaxed beforehand in r²SCAN+rVV10 in VASP. The learned potential PET-MAD ranked its faces and endings, and with D3 chose the arrangement, and but for magnetic metals and some other magnets set the film's thinning and inner displacements and each slab's far face, which DFT holds as they are. r²SCAN+rVV10 in our DFT code (PAW, 480 eV, dipole correction) relaxed up to 6 Å on each side of the interface, and the same atoms of each slab alone, for up to three pairs of endings. The values are those of the pair with the highest work of separation less the cost of its two cuts, which is the potential's less what the bare slabs gain in DFT.", "check_against_measurements": {"summary": "The works were compared with published values for 30 pairs. The 6 pairs of solid elements, whose values rest on estimated surface energies, were 0.27 J/m² off (root mean square), but the 24 of a metal on a carbide, nitride or boride, mostly measured as liquid drops and then raised by 28% (the median by which the solid metals' calculated surface energies exceed their liquids' measured surface tensions), were 1.3 J/m² too high on average, and their differences hardly beat predicting none (1.15 against 1.26 J/m²). The work functions of 41 faces, nearly all of elements, were 0.31 eV off, and 0.11 eV too low on average. Works between other compounds, and the distance, are unchecked. About a fifth of the library was added after this comparison: most of its magnets, ordered alloys and semimetals, every crystal of over 24 atoms, and those with Pr, Nd or a noble gas.", "properties": {"work of separation": {"bar": "missed, with an error in a change of 1.18 J/m², against a bar of 0.45 and 1.44 for predicting no change", "least_change_taken_as_resolved": "1.45 J/m²"}, "contact potential": {"bar": "missed, with an error in a change of 0.41 eV, against a bar of 0.30 and 0.82 for predicting no change", "least_change_taken_as_resolved": "0.45 eV"}}}, "warnings": ["MoO₂ is taken to have no magnetic order, and so has no spin here, whether or not r²SCAN would give it a moment.", "Nothing tests how far the two crystals would react in time, or whether this interface could be grown. Other faces, endings or oxygen contents can give very different values."], "caution": "Some of these results are doubtful; see the notes after them.", "substrate": {"formula": "MoO2", "space_group": "P2_1/c", "lattice_lengths_A": [5.534, 4.865, 5.636], "face": "(010)", "cells_in_the_ending": 1, "outer_planes_before_relaxing": "O₂, Mo₂ at 1.1 Å, O₂ at 2.1 Å, O₂ at 2.5 Å", "on_the_relaxed_bare_face": "each element's outermost atom lies at a depth of 0.0 Å for O and 1.3 Å for Mo", "bare_work_function_eV": 6.1}, "film": {"formula": "Cu3Al", "space_group": "Pmmn", "lattice_lengths_A": [4.175, 5.096, 4.498], "face": "(001)", "cells_in_the_ending": 1, "outer_planes_before_relaxing": "CuAl, Cu₂ at 0.8 Å, Cu₂ at 2.2 Å", "on_the_relaxed_bare_face": "each element's outermost atom lies at a depth of 0.0 Å for Al and 0.0 Å for Cu", "note": "The lattice lengths are the unstrained crystal's, and the bare levels the strained film's.", "bare_work_function_eV": 4.4}, "fit": "4 cells of Cu₃Al(001) on 3 of MoO₂(010), with [2-10] along [201], in 80.9 Å² and 186 atoms; the film is strained by −0.5% and −4.5% in the plane and +2.2% along its normal", "values": {"work_of_separation_J_per_m2": 1.55, "shortest_distance_across_A": 1.77, "contact_potential_eV": -1.7}, "standard_errors": {}, "definitions": {"work_of_separation_J_per_m2": "The energy to part the interface into two relaxed slabs, with the film still strained.", "shortest_distance_across_A": "The shortest distance between an atom of the substrate and one of the film.", "contact_potential_eV": "The film's work function less the substrate's, on the bare faces that join."}, "search": ["the learned potential PET-MAD, with D3's dispersion, relaxed 32 placings of 2 pairs of endings, and has a work of separation of 1.40 J/m² for this one", "MoO₂ ends, before relaxing and in one cell of its face, in O₂, Mo₂ at 1.1 Å, O₂ at 2.1 Å, O₂ at 2.5 Å", "Cu₃Al ends, before relaxing and in one cell of its face, in CuAl, Cu₂ at 0.8 Å, Cu₂ at 2.2 Å"], "other_endings": ["in the same DFT with Cu₃Al ending in Cu₂, CuAl at 0.8 Å, CuAl at 2.3 Å, which ranks 0.38 J/m² behind: contact potential −1.38 eV and work of separation 1.18 J/m², with a bare work function of 4.72 eV for Cu₃Al and Al–O nearest across (its joined cell's furthest atom, of Al, moved 0.98 Å)"], "bonding": "shortest distance across 1.77 Å (Al–O, the film's atom first); contacts within 1.17 times their covalent radii and 0.7 Å of both atoms' shortest: Al–O 7.4 per nm² at 1.77–1.95 Å, Cu–O 6.2 per nm² at 2.06–2.28 Å, Cu–Mo 8.7 per nm² at 2.56–3.28 Å", "structure": {"cell_A": [[-8.232, 4.871, 0.0], [-8.369, -4.871, 0.0], [0.0, 0.0, 38.4]], "symbols": "O O Mo Mo O O O O Mo Mo O O O O Mo Mo O O O O Mo Mo O O O O Mo Mo O O O O Mo Mo O O O O Mo Mo O O O O Mo Mo O O O O Mo Mo O O O O Mo Mo O O O O Mo Mo O O O O Mo Mo O O O O Mo Mo O O O O Mo Mo O O O O Mo Mo O O Al Cu Cu Cu Cu Cu Cu Al Al Cu Cu Cu Cu Cu Cu Al Al Cu Cu Cu Cu Cu Cu Al Al Cu Cu Cu Cu Cu Cu Al Al Cu Cu Cu Cu Cu Cu Al Al Cu Cu Cu Cu Cu Cu Al Al Cu Cu Cu Cu Cu Cu Al Al Cu Cu Cu Cu Cu Cu Al Al Cu Cu Cu Cu Cu Cu Al Al Cu Cu Cu Cu Cu Cu Al Al Cu Cu Cu Cu Cu Cu Al Al Cu Cu Cu Cu Cu Cu Al", "substrate_atoms": 90, "positions_from_the_learned_potential_A": [[-10.91, 0.01, 6.53], [-11.92, 2.7, 6.82], [-6.16, 1.09, 7.88], [-4.8, -1.11, 7.97], [-7.83, 1.94, 8.74], [-9.24, 4.24, 8.81], [-10.61, 1.83, 9.2], [-3.63, -0.44, 9.27], [-9.01, 1.38, 10.29], [-10.31, 3.48, 10.35], [-7.43, 0.44, 11.23], [-8.68, 3.04, 11.35], [-10.11, 0.59, 11.65], [-11.56, 2.87, 11.74], [-6.2, 1.04, 12.69], [-4.86, -1.04, 12.77], [-7.76, 1.98, 13.65], [-9.22, 4.27, 13.77], [-10.65, 1.86, 14.1], [-3.65, -0.44, 14.23], [-9.0, 1.42, 15.08], [-10.3, 3.51, 15.2], [-7.45, 0.44, 16.02], [-8.59, 3.02, 16.16], [-10.07, 0.71, 16.57], [-11.49, 2.96, 16.73], [-6.29, 0.96, 17.41], [-4.89, -1.03, 17.61], [-7.56, 1.97, 18.62], [-9.48, 4.12, 18.49], [-5.37, 0.01, 6.53], [-6.39, 2.7, 6.82], [-9.0, -3.78, 7.88], [-7.5, 3.77, 7.97], [-10.67, -2.93, 8.74], [-12.08, -0.64, 8.81], [-5.08, 1.83, 9.2], [-14.7, -0.44, 9.27], [-3.47, 1.38, 10.29], [-13.15, -1.39, 10.35], [-1.9, 0.44, 11.23], [-11.52, -1.84, 11.35], [-4.58, 0.59, 11.65], [-6.03, 2.87, 11.74], [-9.04, -3.83, 12.69], [-7.56, 3.83, 12.77], [-10.59, -2.89, 13.67], [-12.06, -0.61, 13.76], [-5.11, 1.83, 14.13], [-14.72, -0.48, 14.23], [-3.44, 1.42, 15.11], [-13.12, -1.36, 15.18], [-1.85, 0.48, 16.12], [-11.46, -1.8, 16.16], [-4.51, 0.65, 16.61], [-5.82, 2.93, 16.95], [-9.05, -3.82, 17.54], [-7.65, 3.84, 17.7], [-10.57, -2.84, 18.48], [-12.24, -0.7, 18.42], [-16.44, 0.01, 6.53], [-9.22, -2.17, 6.82], [-11.7, 1.09, 7.88], [-10.34, -1.11, 7.97], [-5.13, -2.93, 8.74], [-6.54, -0.64, 8.81], [-7.92, -3.04, 9.2], [-9.17, -0.44, 9.27], [-6.31, -3.49, 10.29], [-7.61, -1.39, 10.35], [-12.97, 0.44, 11.23], [-5.98, -1.84, 11.35], [-7.41, -4.29, 11.65], [-8.86, -2.0, 11.74], [-11.74, 1.04, 12.69], [-10.4, -1.04, 12.77], [-5.07, -2.9, 13.67], [-6.52, -0.62, 13.76], [-7.93, -3.07, 14.12], [-9.19, -0.47, 14.22], [-6.27, -3.5, 15.13], [-7.6, -1.43, 15.17], [-12.93, 0.47, 16.1], [-5.93, -1.84, 16.18], [-7.38, -4.27, 16.61], [-8.76, -1.95, 16.74], [-11.75, 1.1, 17.6], [-10.41, -0.96, 17.54], [-5.22, -2.94, 18.57], [-6.79, -0.72, 18.46], [-8.23, 0.53, 31.87], [-8.19, 2.97, 31.82], [-10.29, 1.75, 31.13], [-2.02, -0.69, 31.13], [-8.21, 1.75, 29.62], [-8.18, 4.19, 29.62], [-10.3, 0.53, 28.84], [-10.27, 2.97, 28.82], [-8.23, 0.54, 27.38], [-8.19, 2.97, 27.37], [-10.29, 1.75, 26.56], [-2.02, -0.68, 26.56], [-8.21, 1.76, 25.14], [-8.18, 4.19, 25.14], [-10.3, 0.54, 24.32], [-10.27, 2.97, 24.29], [-8.22, 0.55, 22.86], [-8.2, 2.97, 22.85], [-10.25, 1.77, 21.98], [-2.04, -0.7, 22.03], [-8.18, 1.8, 20.54], [-8.19, 4.2, 20.67], [-10.25, 0.56, 19.8], [-10.4, 2.97, 19.54], [-4.08, 0.53, 31.87], [-12.41, -1.9, 31.82], [-6.14, 1.75, 31.13], [-14.47, -0.69, 31.13], [-4.06, 1.75, 29.62], [-12.4, -0.68, 29.62], [-6.15, 0.53, 28.84], [-6.12, 2.97, 28.82], [-4.08, 0.54, 27.38], [-12.41, -1.9, 27.37], [-6.14, 1.75, 26.56], [-14.47, -0.68, 26.56], [-4.06, 1.76, 25.14], [-12.4, -0.68, 25.14], [-6.16, 0.52, 24.33], [-6.13, 2.98, 24.31], [-4.09, 0.52, 22.9], [-12.42, -1.89, 22.91], [-6.16, 1.75, 22.1], [-14.48, -0.7, 22.0], [-4.11, 1.83, 20.71], [-12.39, -0.63, 20.7], [-5.96, 0.69, 19.89], [-13.66, -1.71, 18.8], [-8.3, -4.34, 31.87], [-8.26, -1.9, 31.82], [-10.36, -3.12, 31.13], [-10.32, -0.69, 31.13], [-8.28, -3.12, 29.62], [-8.25, -0.68, 29.62], [-2.0, 0.53, 28.84], [-10.34, -1.9, 28.82], [-8.3, -4.34, 27.38], [-8.26, -1.9, 27.37], [-10.36, -3.12, 26.56], [-10.32, -0.68, 26.56], [-8.28, -3.11, 25.14], [-8.25, -0.68, 25.14], [-2.01, 0.53, 24.33], [-10.33, -1.9, 24.34], [-8.29, -4.34, 22.9], [-8.25, -1.9, 22.88], [-10.36, -3.13, 22.11], [-10.33, -0.65, 22.13], [-8.25, -3.13, 20.64], [-8.28, -0.65, 20.67], [-2.09, 0.56, 19.96], [-10.26, -1.89, 20.01], [-12.38, 0.53, 31.87], [-4.11, -1.9, 31.82], [-6.21, -3.12, 31.13], [-6.17, -0.69, 31.13], [-12.36, 1.75, 29.62], [-4.1, -0.68, 29.62], [-14.45, 0.53, 28.84], [-6.19, -1.9, 28.82], [-12.38, 0.54, 27.38], [-4.11, -1.9, 27.37], [-6.2, -3.12, 26.56], [-6.17, -0.68, 26.56], [-12.36, 1.76, 25.14], [-4.1, -0.68, 25.14], [-14.45, 0.54, 24.31], [-6.18, -1.9, 24.29], [-12.38, 0.57, 22.88], [-4.11, -1.9, 22.85], [-6.18, -3.14, 21.98], [-6.17, -0.69, 21.99], [-12.35, 1.76, 20.57], [-4.1, -0.69, 20.56], [-14.66, 0.36, 19.69], [-6.32, -1.98, 19.69]], "relaxed_positions_A": [[-10.91, 0.01, 6.53], [-11.92, 2.7, 6.82], [-6.16, 1.09, 7.88], [-4.8, -1.11, 7.97], [-7.83, 1.94, 8.74], [-9.24, 4.24, 8.81], [-10.61, 1.83, 9.2], [-3.63, -0.44, 9.27], [-9.01, 1.38, 10.29], [-10.31, 3.48, 10.35], [-7.43, 0.44, 11.23], [-8.68, 3.04, 11.35], [-10.11, 0.59, 11.65], [-11.56, 2.87, 11.74], [-6.2, 1.04, 12.69], [-4.86, -1.04, 12.77], [-7.76, 1.98, 13.65], [-9.22, 4.27, 13.77], [-10.64, 1.84, 14.11], [-3.65, -0.45, 14.23], [-8.98, 1.42, 15.09], [-10.29, 3.5, 15.19], [-7.43, 0.46, 16.05], [-8.59, 3.03, 16.16], [-10.06, 0.72, 16.59], [-11.47, 2.94, 16.72], [-6.23, 0.95, 17.46], [-4.88, -1.03, 17.61], [-7.59, 2.02, 18.59], [-9.49, 4.09, 18.53], [-5.37, 0.01, 6.53], [-6.39, 2.7, 6.82], [-9.0, -3.78, 7.88], [-7.5, 3.77, 7.97], [-10.67, -2.93, 8.74], [-12.08, -0.64, 8.81], [-5.08, 1.83, 9.2], [-14.7, -0.44, 9.27], [-3.47, 1.38, 10.29], [-13.15, -1.39, 10.35], [-1.9, 0.44, 11.23], [-11.52, -1.84, 11.35], [-4.58, 0.59, 11.65], [-6.03, 2.87, 11.74], [-9.04, -3.83, 12.69], [-7.56, 3.83, 12.77], [-10.59, -2.89, 13.67], [-12.07, -0.62, 13.76], [-5.11, 1.82, 14.13], [-14.72, -0.47, 14.25], [-3.44, 1.4, 15.12], [-13.12, -1.38, 15.17], [-1.84, 0.49, 16.11], [-11.45, -1.8, 16.14], [-4.49, 0.64, 16.63], [-5.85, 2.93, 16.89], [-9.05, -3.81, 17.55], [-7.68, 3.85, 17.66], [-10.61, -2.84, 18.45], [-12.27, -0.7, 18.45], [-16.44, 0.01, 6.53], [-9.22, -2.17, 6.82], [-11.7, 1.09, 7.88], [-10.34, -1.11, 7.97], [-5.13, -2.93, 8.74], [-6.54, -0.64, 8.81], [-7.92, -3.04, 9.2], [-9.17, -0.44, 9.27], [-6.31, -3.49, 10.29], [-7.61, -1.39, 10.35], [-12.97, 0.44, 11.23], [-5.98, -1.84, 11.35], [-7.41, -4.29, 11.65], [-8.86, -2.0, 11.74], [-11.74, 1.04, 12.69], [-10.4, -1.04, 12.77], [-5.07, -2.89, 13.67], [-6.53, -0.62, 13.76], [-7.93, -3.06, 14.13], [-9.19, -0.46, 14.23], [-6.27, -3.48, 15.14], [-7.6, -1.41, 15.19], [-12.94, 0.48, 16.07], [-5.92, -1.82, 16.17], [-7.37, -4.24, 16.65], [-8.77, -1.94, 16.72], [-11.75, 1.07, 17.57], [-10.45, -0.96, 17.52], [-5.21, -2.97, 18.53], [-6.75, -0.74, 18.5], [-8.26, 0.49, 31.95], [-8.23, 2.93, 31.9], [-10.32, 1.72, 31.2], [-2.05, -0.73, 31.2], [-8.24, 1.71, 29.7], [-8.21, 4.15, 29.7], [-10.34, 0.5, 28.92], [-10.3, 2.93, 28.89], [-8.26, 0.5, 27.45], [-8.23, 2.93, 27.45], [-10.32, 1.71, 26.64], [-2.05, -0.72, 26.64], [-8.24, 1.72, 25.22], [-8.21, 4.15, 25.22], [-10.33, 0.51, 24.38], [-10.31, 2.93, 24.34], [-8.25, 0.51, 22.92], [-8.22, 2.93, 22.88], [-10.29, 1.74, 22.0], [-2.08, -0.73, 22.07], [-8.2, 1.76, 20.54], [-8.26, 4.16, 20.74], [-10.26, 0.52, 19.85], [-10.44, 2.93, 19.52], [-4.11, 0.49, 31.95], [-12.44, -1.94, 31.9], [-6.17, 1.72, 31.2], [-14.5, -0.73, 31.2], [-4.09, 1.71, 29.7], [-12.43, -0.72, 29.7], [-6.19, 0.5, 28.92], [-6.15, 2.93, 28.89], [-4.11, 0.5, 27.45], [-12.44, -1.94, 27.45], [-6.17, 1.71, 26.64], [-14.5, -0.72, 26.64], [-4.09, 1.72, 25.22], [-12.43, -0.72, 25.22], [-6.19, 0.48, 24.41], [-6.16, 2.93, 24.34], [-4.13, 0.49, 22.93], [-12.46, -1.93, 22.93], [-6.19, 1.71, 22.14], [-14.51, -0.75, 22.03], [-4.18, 1.79, 20.7], [-12.42, -0.66, 20.72], [-6.05, 0.59, 19.98], [-13.69, -1.71, 18.75], [-8.33, -4.38, 31.95], [-8.29, -1.94, 31.9], [-10.39, -3.16, 31.2], [-10.35, -0.73, 31.2], [-8.31, -3.16, 29.7], [-8.28, -0.72, 29.7], [-2.03, 0.5, 28.92], [-10.37, -1.94, 28.89], [-8.33, -4.37, 27.45], [-8.29, -1.94, 27.45], [-10.39, -3.16, 26.64], [-10.35, -0.72, 26.64], [-8.31, -3.15, 25.22], [-8.28, -0.72, 25.22], [-2.04, 0.49, 24.39], [-10.36, -1.94, 24.38], [-8.31, -4.37, 22.96], [-8.28, -1.94, 22.94], [-10.4, -3.16, 22.13], [-10.35, -0.69, 22.14], [-8.29, -3.17, 20.67], [-8.28, -0.69, 20.73], [-2.14, 0.52, 19.98], [-10.26, -1.94, 19.99], [-12.41, 0.49, 31.95], [-4.14, -1.94, 31.9], [-6.24, -3.16, 31.2], [-6.2, -0.73, 31.2], [-12.39, 1.71, 29.7], [-4.13, -0.72, 29.7], [-14.49, 0.5, 28.92], [-6.22, -1.94, 28.89], [-12.41, 0.5, 27.45], [-4.14, -1.94, 27.45], [-6.24, -3.16, 26.64], [-6.2, -0.72, 26.64], [-12.39, 1.72, 25.22], [-4.13, -0.72, 25.22], [-14.48, 0.5, 24.38], [-6.21, -1.95, 24.33], [-12.41, 0.52, 22.93], [-4.14, -1.94, 22.88], [-6.21, -3.19, 21.99], [-6.19, -0.75, 22.04], [-12.38, 1.72, 20.61], [-4.12, -0.74, 20.59], [-14.71, 0.28, 19.74], [-6.39, -2.09, 19.65]], "largest_force_eV_per_A": 0.04}, "notes_on_the_results": {"warnings": ["The joined cell has rearranged, moving an atom of Al in Cu₃Al by 1.3 Å, and another search could end elsewhere.", "The crystals have begun to react or mix, and the values include that. These atoms have lost at least half of their shortest bonds to their own crystal, and are bonded to the other: 1 Al of Cu₃Al (from Cu to O)."]}, "run_times": ["structure search with the learned potential PET-MAD and D3 (186 atoms): 640 s on 16 vCPUs (AMD EPYC).", "r²SCAN+rVV10 relaxation of a slab in our DFT code, 5 runs (90 to 186 atoms): 111 to 496 s each on 16 vCPUs (AMD EPYC).", "r²SCAN+rVV10 single point of a slab in our DFT code, 5 runs (90 to 186 atoms): 77 to 663 s each on 16 vCPUs (AMD EPYC, Intel Xeon)."]}